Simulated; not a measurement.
{"formula": "Ca2Ta2O7", "space_group": "Fd-3m", "property": "quasiparticle band gap", "method": {"name": "G₀W₀ from r²SCAN, without phonons or spin–orbit coupling, but for the values that name the coupling", "program": "dft", "known_error": "In our tests on 47 oxides of early transition metals, G₀W₀ from r²SCAN was nearly always too wide: by 0.3 eV on average against ten band gaps, and by 1.2 against 37 edges of absorption. With Ti, V or Cr that is probably partly because our basis is incomplete."}, "notes": ["For the gap with spin–orbit coupling, each band edge is moved as the coupling moves it in r²SCAN.", "Excitons absorb light below this gap: by some tens of meV in a covalent semiconductor, by up to several tenths of an eV in an oxide, and by 1 to 4 eV where molecular ions or separate groups, such as NO₂⁻ or VO₄³⁻, hold them.", "The DFT code gives the quasiparticle levels, and our own scripts extrapolate them in plane waves and k-points and interpolate them onto a denser mesh of k-points.", "The remaining notes are on the crystal's structure and ground state.", "A real form can lie above another if it is made at high pressure or temperature. DFT can also misrank two forms, as r²SCAN puts rutile above anatase, and hcp Co above bcc."], "values": {"band_gap_eV": 4.62, "gap_type": "direct", "valence_top_at": "Γ", "conduction_bottom_at": "Γ", "least_direct_gap_eV": 4.62, "numerical_error_eV": 0.07, "quasiparticle_weight_at_valence_top": 0.76, "quasiparticle_weight_at_conduction_bottom": 0.8, "gap_between_the_same_states_in_r²SCAN_eV": 2.77, "gap_between_the_same_states_with_bare_exchange_eV": 13.3, "band_gap_with_spin_orbit_eV": 4.56, "least_direct_gap_with_spin_orbit_eV": 4.56}, "structure": {"origin_choice": 2, "cell": {"a": 10.432}, "sites": [["Ca", "16c", 0, 0, 0], ["Ta", "16d", 0.5, 0.5, 0.5], ["O", "8a", 0.125, 0.125, 0.125], ["O", "48f", 0.4326, 0.125, 0.125]], "relaxed_in": "r²SCAN", "starting_structure": "a measured one from the Crystallography Open Database"}, "ground_state": {"method": "r²SCAN", "program": "dft", "energy_above_hull_meV_per_atom": 15, "band_gap_eV": 2.77, "band_gap_with_spin_orbit_eV": 2.72, "magnetic_order": "none"}, "notes_on_the_results": {"notes": ["On 16 k-points, with the screening and the empty bands cut off at 100 eV, G₀W₀'s gap is an unconverged 4.37 eV. Extrapolating the mesh, from 8 and 16 points, changes that by +0.03 eV. Extrapolating the basis, by runs with harder PAW files and cutoffs of up to 260 eV on a coarser mesh, and by a remainder that is fitted to higher cutoffs in small cells, changes it by +0.22 eV. The numerical error is about ±0.07 eV, mostly from the basis.", "The remaining notes are on the crystal's structure and ground state.", "The crystal lies 15 meV per atom above another structure of this formula, one built by analogy with a form of Ca₂Nb₂O₇, in space group P2_1."]}, "run_times": {"this_property": ["G₀W₀@r²SCAN quasiparticle energies with their ground state, 5 runs (22 atoms): from 8 s (4 k-points, 732 bands, 100 eV screening cutoff) to 48 s (4 k-points, 1,482 bands, 165 eV screening cutoff) on 4 vCPUs (AMD EPYC), summing to 99 s.", "G₀W₀@r²SCAN quasiparticle energies with their ground state (22 atoms, 4 k-points, 2,818 bands, 260 eV screening cutoff): 55 s on 16 vCPUs (AMD EPYC).", "r²SCAN single point with band energies (22 atoms, 3×3×3 k-mesh, bands at 1 k-point): 7 s on 4 vCPUs (AMD EPYC).", "r²SCAN+SOC single point with band energies (22 atoms, 3×3×3 k-mesh, with a search for the band edges over many further k-points): 11 s on 16 vCPUs (AMD EPYC).", "Together these used 25 vCPU-minutes."]}}